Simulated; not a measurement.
{"formula": "RbH2I3O9", "space_group": "P1", "property": "elastic stiffness", "method": {"name": "r²SCAN, from the stresses under strains of about 1% with the atoms relaxed, at 0 K", "program": "dft", "known_error": "In our tests of r²SCAN on semiconductors and insulators without moments, the bulk modulus was typically 6% from the measured one (167 crystals), and the shear modulus 4%, mostly too high (57)."}, "notes": ["The constants are the independent ones, in Voigt's notation, with x along a and y in the plane of a and b.", "The first three moduli are a polycrystal's, as Hill's means of Reuss's and Voigt's bounds, and they give the sound speeds and the Debye temperature. The hydrostatic bulk modulus is a single crystal's, in the limit of zero pressure. The minimum conductivity is Cahill's estimate of what vibrations alone would carry in the same solid fully disordered, at high temperature, and isn't the crystal's.", "An elastically stable crystal can still have unstable vibrations.", "The values leave out spin–orbit coupling.", "The remaining notes are on the crystal's structure and ground state.", "The gap in r²SCAN is typically 20 to 30% too narrow, by our tests."], "structure": {"cell": {"a": 7.482, "b": 7.591, "c": 8.245, "alpha": 77.96, "beta": 85.04, "gamma": 82.76}, "sites": [["Rb", "1a", 0, 0, 0], ["Rb", "1a", 0.2767, 0.63, 0.3044], ["H", "1a", 0.1271, 0.8703, 0.6398], ["H", "1a", 0.1652, 0.3113, 0.6815], ["H", "1a", 0.5654, 0.2275, 0.4782], ["H", "1a", 0.7156, 0.4057, 0.8189], ["I", "1a", 0.2992, 0.5148, 0.8151], ["I", "1a", 0.4918, 0.1343, 0.2321], ["I", "1a", 0.5409, 0.9434, 0.8007], ["I", "1a", 0.7482, 0.6876, 0.4878], ["I", "1a", 0.7844, 0.5016, 0.0652], ["I", "1a", 0.9771, 0.1483, 0.4664], ["O", "1a", 0.0022, 0.5773, 0.0563], ["O", "1a", 0.0472, 0.355, 0.5002], ["O", "1a", 0.1034, 0.0015, 0.6488], ["O", "1a", 0.1792, 0.6534, 0.6457], ["O", "1a", 0.2297, 0.287, 0.7861], ["O", "1a", 0.2734, 0.0584, 0.2426], ["O", "1a", 0.3763, 0.7886, 0.9009], ["O", "1a", 0.4482, 0.2426, 0.4249], ["O", "1a", 0.4534, 0.3532, 0.0944], ["O", "1a", 0.5212, 0.4798, 0.7162], ["O", "1a", 0.5509, 0.851, 0.4999], ["O", "1a", 0.5955, 0.0179, 0.985], ["O", "1a", 0.6788, 0.6124, 0.308], ["O", "1a", 0.7409, 0.7832, 0.7954], ["O", "1a", 0.7581, 0.1626, 0.5759], ["O", "1a", 0.8251, 0.2812, 0.2043], ["O", "1a", 0.8308, 0.3875, 0.8754], ["O", "1a", 0.9103, 0.8381, 0.3819]], "relaxed_in": "r²SCAN", "starting_structure": "a measured one from the Crystallography Open Database"}, "values": {"bulk_modulus_GPa": 23.3, "shear_modulus_GPa": 13.1, "young_modulus_GPa": 33.1, "poisson_ratio": 0.26, "elastically_stable": true, "elastic_constants_GPa": {"C11": 43.1, "C12": 16.3, "C13": 13.9, "C22": 38.7, "C23": 16.7, "C33": 38.5, "C44": 14.4, "C55": 12.5, "C66": 16.7, "C14": 0.8, "C15": -3.0, "C16": 4.4, "C24": 0.1, "C25": 3.1, "C26": 4.4, "C34": -2.4, "C35": 4.1, "C36": 1.3, "C45": -1.3, "C46": 1.3, "C56": -0.5}, "density_g_per_cm3": 4.48, "hydrostatic_bulk_modulus_GPa": 22.8, "bulk_modulus_bounds_GPa": [22.8, 23.8], "shear_modulus_bounds_GPa": [12.6, 13.6], "universal_anisotropy_index": 0.45, "bulk_over_shear_modulus": 1.78, "young_moduli_along_x_y_z_GPa": [32.3, 27.6, 28.5], "linear_compressibilities_along_x_y_z_per_TPa": [12.8, 15.1, 15.9], "longitudinal_sound_speed_km_per_s": 3.02, "transverse_sound_speed_km_per_s": 1.71, "mean_sound_speed_km_per_s": 1.9, "debye_temperature_K": 229, "minimum_lattice_thermal_conductivity_W_per_m_K": 0.59}, "ground_state": {"method": "r²SCAN", "program": "dft", "energy_above_hull_meV_per_atom": 0, "magnetic_order": "none"}, "run_times": {"this_property": ["r²SCAN relaxation in a fixed cell for the elastic constants, 13 runs (30 atoms, 48 k-points): from 45 s (4 steps) to 98 s (9 steps) on 16 vCPUs (AMD EPYC), summing to 18 min."]}}